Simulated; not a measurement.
{"formula": "Sr6PdAu3", "space_group": "P2_1/m", "property": "Bader charges", "method": {"name": "r²SCAN, with Bader's analysis of the density", "program": "our DFT code", "known_error": "In our tests on over 100 crystals, our DFT code's and VASP's mean charges of an element differed by 0.01 e in the median, and by about 0.3 e at most, in perchlorates, where our DFT code's match a calculation with all the electrons."}, "notes": ["Sites are numbered by element in the order of the structure's list, and are given only where an element's atoms differ by 0.05 e or more.", "A Bader charge is not an oxidation state: in a salt it's usually smaller, and in an alloy it also counts how the atoms share the space.", "Our own script averages the atoms' charges, and gives any maximum of the density on a bond between two like atoms of a non-metal or metalloid to those atoms.", "Electrons between the atoms, as in an electride, count as an atom's unless the density has a maximum there.", "The values leave out spin–orbit coupling."], "values": {"mean_charges_e": {"Sr": 1.19, "Pd": -1.79, "Au": -1.79}, "charges_of_unlike_sites_e": {"Sr1": 1.07, "Sr2": 1.18, "Sr3": 1.21, "Sr4": 1.31, "Sr5": 1.22, "Sr6": 1.17, "Au1": -1.89, "Au2": -1.43, "Au3": -2.06}, "mean_basin_volumes_Å3": {"Sr": 26.1, "Pd": 42.9, "Au": 48.1}}, "structure": {"cell": {"a": 11.748, "b": 4.415, "c": 14.286, "beta": 111.78}, "sites": [["Sr", "2e", 0.0184, 0.25, 0.3909], ["Sr", "2e", 0.0644, 0.25, 0.9068], ["Sr", "2e", 0.3996, 0.25, 0.5843], ["Sr", "2e", 0.6515, 0.25, 0.8974], ["Sr", "2e", 0.6611, 0.25, 0.201], ["Sr", "2e", 0.7436, 0.25, 0.677], ["Pd", "2e", 0.4205, 0.25, 0.2754], ["Au", "2e", 0.1593, 0.25, 0.1505], ["Au", "2e", 0.4106, 0.25, 0.9676], ["Au", "2e", 0.8053, 0.25, 0.4721]], "relaxed_in": "r²SCAN", "starting_structure": "a calculated one from the Alexandria database"}, "ground_state": {"method": "r²SCAN", "program": "our DFT code", "energy_above_hull_meV_per_atom": 58, "magnetic_order": "none"}, "run_times": {"this_property": ["Our DFT code, r²SCAN single point with Bader charges (20 atoms, 144 k-points): 66 s on 16 vCPUs (Intel Xeon)."]}}